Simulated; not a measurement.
{"formula": "HgCd2Te3", "space_group": "Cc", "property": "electric field gradients and quadrupole couplings", "method": {"name": "r²SCAN+rVV10", "program": "dft", "known_error": "These runs use's own PAW data, which differ from the ground state's."}, "notes": ["The gradients are for atoms at rest. Vzz is the tensor's principal value of largest size. A coupling is the size of eQVzz/h, for the isotope's tabulated quadrupole moment Q (Stone, IAEA, INDC(NDS)-0833, 2021). A site's number counts its element's sites in the structure's order.", "Spin–orbit coupling is left out, which can move the gradients at and beside Hg and Te. In our tests it moved some heavy elements' by next to nothing, and Bi's in Bi₂Se₃ by over half.", "We haven't compared a gradient at Hg with measurement, so the known error doesn't cover it.", "The remaining notes are on the crystal's structure and ground state.", "The ground state's two gaps alone don't show whether spin–orbit coupling has inverted the bands.", "Without spin–orbit coupling, a narrow gap in r²SCAN+rVV10 of a compound of Sb, Te, Hg or Tl can be too wide as well as too narrow.", "With spin–orbit coupling a gap in r²SCAN+rVV10 is usually too narrow, unless the bands are inverted, so it needn't be nearer the real one than the gap without."], "caution": "Some of these results are doubtful; see the notes after them.", "values": {"sites": {"Hg": {"Vzz_1e21_V_per_m2": 0.37, "asymmetry": 0.11, "Vzz_axis": "at 59° to its shortest bond (to Te)", "isotope": "201Hg", "quadrupole_coupling_size_MHz": 3.47, "highest_NQR_line_MHz": 1.74}, "Cd1": {"Vzz_1e21_V_per_m2": 0.26, "asymmetry": 0.39}, "Cd2": {"Vzz_1e21_V_per_m2": -0.156, "asymmetry": 0.58}, "Te1": {"Vzz_1e21_V_per_m2": 7.82, "asymmetry": 0.99}, "Te2": {"Vzz_1e21_V_per_m2": 7.45, "asymmetry": 0.03}, "Te3": {"Vzz_1e21_V_per_m2": 7.48, "asymmetry": 0.02}}}, "structure": {"cell": {"a": 7.985, "b": 13.828, "c": 7.989, "beta": 109.52}, "sites": [["Hg", "4a", 0, 0.0832, 0], ["Cd", "4a", -0.0007, 0.4168, 0.0005], ["Cd", "4a", 0.0006, 0.25, 0.5005], ["Te", "4a", 0.3744, 0.4164, 0.1247], ["Te", "4a", 0.3751, 0.2497, 0.6261], ["Te", "4a", 0.3759, 0.0835, 0.126]], "relaxed_in": "r²SCAN+rVV10", "starting_structure": "a calculated one from the Alexandria database"}, "ground_state": {"method": "r²SCAN+rVV10", "program": "dft", "energy_above_hull_meV_per_atom": 4, "magnetic_order": "none"}, "notes_on_the_results": {"notes": ["Among the atoms of Hg, Vzz lies along 2 different directions.", "Where the asymmetry is near 1, Vzz's sign and axis say little."]}, "run_times": {"this_property": ["r²SCAN+rVV10 single point with electric field gradients (12 atoms, 96 k-points): 90 s on 4 vCPUs (Intel Xeon)."]}}